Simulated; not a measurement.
{"formula": "KCrH2F6", "space_group": "C2/c", "property": "refractive index and optical absorption", "method": {"name": "r²SCAN+U by independent particles, moved to HSE06's gap, without excitons, local fields, phonons or spin–orbit coupling", "program": "dft", "known_error": "We have no test on magnets, and in our tests on 54 other crystals with direct gaps over 1.2 eV, it missed the refractive index measured below the gap by 3% on average."}, "notes": ["In a magnet one shift for all transitions is crude, and those within an ion's own shell, which colour many such crystals, are missing. Local fields would lower the index and the absorption most for light polarised perpendicular to its layers. In our tests on four layered semiconductors, that index less the one within the layers was 0.2 to 0.6 too high, so a large birefringence may be half the real one, and a small one many times too small or of the wrong sign.", "The onsets share the error of HSE06's gap. In our tests on 44 magnetic insulators of 3d metals, HSE06 missed the measured gap, mostly an edge of absorption, by 0.7 eV on average, and was usually too wide.", "Coordinates of k are in the reciprocal axes of the conventional cell.", "The remaining notes are on the crystal's structure and ground state.", "In our tests on five chlorides and bromides, the gap in r²SCAN with a U was up to 1.5 eV too narrow. We have tested no fluoride, whose gap may be several eV too narrow.", "r²SCAN+U can choose the wrong magnetic order, or give one to a crystal that really has none."], "caution": "The crystal's structure or ground state is in some doubt; see the notes after the results.", "structure": {"cell": {"a": 10.363, "b": 9.545, "c": 5.451, "beta": 74.84}, "sites": [["K", "4e", 0, 0.1561, 0.25], ["Cr", "4e", 0, 0.573, 0.25], ["H", "8f", 0.141, 0.1616, 0.6923], ["F", "8f", 0.095, 0.4276, 0.016], ["F", "8f", 0.113, 0.289, 0.5643], ["F", "8f", 0.1404, 0.0781, 0.7935]], "relaxed_in": "r²SCAN+U (U = 1 eV on Cr)", "starting_structure": "a calculated one from the Alexandria database"}, "values": {"refractive_index_at_long_wavelengths": 1.41, "electronic_permittivity": 1.98, "refractive_index_at_589_nm": 1.42, "refractive_index_at_589_nm_by_polarisation": {"nearly perpendicular to the bc plane": 1.38, "at 6° from c": 1.43, "along b": 1.43}, "birefringence_at_long_wavelengths": 0.051, "birefringence_at_589_nm": 0.052, "abbe_number": 75, "onset_of_direct_absorption_at_1_per_μm_eV": 5.69, "onset_above_band_gap_eV": 0.31, "onset_of_direct_absorption_at_10_per_μm_eV": 8.26, "direct_absorption_at_589_nm_per_μm": 0, "efficiency_of_an_ideal_solar_cell_0.5_μm_thick_by_direct_absorption_percent": 0.0}, "ground_state": {"method": "r²SCAN+U", "program": "dft", "energy_above_hull_meV_per_atom": 38, "magnetic_order": "ferromagnetic", "kind_of_order_is_decided_in_this_method": false}, "notes_on_the_results": {"notes": ["Every transition is moved up by 1.80 eV, which makes the least direct gap 5.39 eV, as in HSE06. That is also its band gap, to within 0.02 eV.", "The transition across r²SCAN+U's least direct gap, at the zone-boundary point k = (0.5, 0.5, 0), is forbidden or nearly so: its Kane energy 2|p|²/m is under 0.01 eV. No transition at that point up to 3.0 eV higher has a mean Kane energy of 1 eV.", "Some polarisation reaches 1 per μm at 5.49 eV, and each has done so by 6.11 eV. But they don't all reach it at once until 7.92 eV.", "Up to 12 eV, the mean ε₂, smoothed by 0.1 eV, has 5 peaks, of which the lowest in energy and the most prominent are 0.12 at 6.2 eV, 2.0 at 9.1 eV, 1.7 at 9.7 eV and 1.2 at 11.2 eV.", "The remaining notes are on the crystal's structure and ground state.", "The crystal's relaxation moved far from the starting structure.", "The magnetic order is undecided, since the lowest states are too close to rank with confidence."]}, "run_times": {"this_property": ["HSE06 single point with band energies (20 atoms, 24 k-points, bands at 4 k-points, spin-polarised): 24 s on 16 vCPUs (AMD EPYC).", "r²SCAN+U single point with independent-particle optics (20 atoms, 192 k-points, 138 bands, k·p interpolation between the k-points, spin-polarised): 31 s on 16 vCPUs (AMD EPYC).", "r²SCAN+U single point with independent-particle optics (20 atoms, 192 k-points, 1 k-point for the optics, 44 empty bands, spin-polarised): 23 s on 16 vCPUs (AMD EPYC).", "Together these used 21 vCPU-minutes."]}}